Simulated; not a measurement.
{"formula": "Ta4V2Ga3C3", "space_group": "C2/c", "property": "orbital make-up of the electronic states", "method": {"name": "r²SCAN, with Löwdin's projections of the states", "program": "our DFT code", "known_error": "In our tests on 61 crystals, our DFT code and VASP agreed within 0.05 eV on a centre and 1 point on a share nine times in ten, but another choice of orbitals often changes a share by 10 to 60% of itself, and typically moves a centre by 0.1 eV, or by 0.3 for an early metal's d and 0.7 for a metal's p."}, "notes": ["Our DFT code projects the states on free atoms' orbitals, made orthogonal by Löwdin's method, and our own script averages over energy, so counts and shares are approximate.", "A shell's centre is the mean energy of the middle 80% of its filled states, over all its element's atoms, and its marks are the means around their 10% and 90% points. Its count includes its share of the bonds, so a formally empty shell has one too.", "Energies are from the Fermi level, and states are counted down to −17 eV. A shell may have gaps between its marks, so its centre is a mean and needn't be a level. Weight in a distant band can pull a mark far out, and the centre too.", "Densities of states are of both spins, and are converged to about 5%, except beside narrow peaks and in dips. Those at the Fermi level are averaged over about 0.1 eV, so beside a steep edge they take in its tail.", "The rest of the states lies in shells that aren't named, such as most elements' outer s, or in no orbital, as between the atoms. Most metals' empty p shells aren't projected on, so their neighbours' counts and shares take in part of that weight.", "These states are calculated without spin–orbit coupling, which would split Ta 5d."], "values": {"filled_shells": {"Ta 5d": {"electrons_per_atom": 3.9, "centre_eV": -3.67, "lower_mark_eV": null, "upper_mark_eV": -0.8}, "V 3d": {"electrons_per_atom": 3.9, "centre_eV": -2.56, "lower_mark_eV": -6.4, "upper_mark_eV": -0.3}, "Ga 4s": {"electrons_per_atom": 1.1, "centre_eV": -6.89, "lower_mark_eV": -9.6, "upper_mark_eV": -3.6}, "Ga 4p": {"electrons_per_atom": 2.3, "centre_eV": -3.53, "lower_mark_eV": -8.1, "upper_mark_eV": -1.5}, "C 2p": {"electrons_per_atom": 3.3, "centre_eV": -5.1, "lower_mark_eV": -6.8, "upper_mark_eV": -3.5}}, "states_at_the_fermi_level_per_eV_per_atom": 0.48, "mean_states_per_eV_per_atom_in_ranges_from_the_fermi_level": {"−1.5 to 0 eV": 0.36, "−0.3 to 0 eV": 0.47, "0 to 0.3 eV": 0.44, "0 to 1.5 eV": 0.57}, "shares_at_the_fermi_level_percent": {"V 3d": 45, "Ta 5d": 42, "Ga 4p": 7, "C 2p": 3, "the rest": 3}, "states_at_the_fermi_level_per_eV_per_atom_of_its_element": {"Ta 5d": 0.61, "V 3d": 1.31, "Ga 4s": 0.007, "Ga 4p": 0.14, "C 2p": 0.058}}, "structure": {"cell": {"a": 9.181, "b": 5.298, "c": 13.567, "beta": 103.06}, "sites": [["Ta", "8f", 0.1142, 0.0839, 0.0924], ["Ta", "8f", 0.2194, 0.083, 0.4076], ["V", "8f", 0.0551, 0.4171, 0.9166], ["Ga", "4e", 0, 0.8878, 0.25], ["Ga", "8f", 0.1521, 0.4316, 0.25], ["C", "4c", 0.25, 0.25, 0], ["C", "8f", 0.0819, 0.2544, 0.5]], "relaxed_in": "r²SCAN", "starting_structure": "a calculated one from the Open Quantum Materials Database"}, "ground_state": {"method": "r²SCAN", "program": "our DFT code", "energy_above_hull_meV_per_atom": 11, "magnetic_order": "none"}, "notes_on_the_results": {"notes": ["Part of Ta 5d lies far down, among the s bands, which pull its lower mark down to −8.8 eV, so that isn't given as a value.", "Within 1.5 eV of the Fermi level the density of states, per eV and atom and averaged over about 0.1 eV, is highest (0.66) at +1.25 eV. Within 1.5 eV of the Fermi level it is lowest (0.26) at −0.75 eV."]}, "run_times": {"this_property": ["Our DFT code, r²SCAN single point with density of states (24 atoms, 8×8×8 k-mesh, 15×15×15 k-mesh for the density of states): 3.2 min on 16 vCPUs (AMD EPYC)."]}}